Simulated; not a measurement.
{"formula": "Tl3Co2F7", "space_group": "C2", "property": "effective masses", "method": {"name": "r²SCAN+U+rVV10 without spin–orbit coupling or phonons, as the bare bands' conductivity masses, averaged over each edge's carriers at 300 K", "program": "The DFT code and BoltzTraP2 26.3.1"}, "notes": ["A carrier's mass is the harmonic mean over directions.", "The distance to the next band is the least at one k-point, among the states within 0.1 eV of the edge.", "The masses are averaged over magnetic domains.", "Spin–orbit coupling on its heavy atoms can change the masses markedly.", "The moments are held in their order, which a real crystal may have lost at 300 K. Another order, even of nearly the same energy, can halve or double a heavy mass.", "Values are capped at 50 mₑ. A heavier mass is only rough, and the interpolation's noise can make it far too light.", "These masses can depend strongly on the U, and with the same U two codes differed by a quarter in one of our tests. Real carriers in such a crystal may hop as small polarons, which are left out.", "The remaining notes are on the crystal's structure and ground state.", "The crystal's structure is within 0.1 Å of space group C2/m.", "In our tests on five chlorides and bromides, the gap in r²SCAN with a U was up to 1.5 eV too narrow. We have tested no fluoride, whose gap may be several eV too narrow.", "With spin–orbit coupling a gap in r²SCAN+U+rVV10 is usually too narrow, so it needn't be nearer the real one than the gap without.", "r²SCAN+U+rVV10 can choose the wrong magnetic order, or give one to a crystal that really has none.", "With a U, an order of the d orbitals can distort a crystal far more than it really does."], "caution": "Some of these results are doubtful; see the notes after them.", "values": {"electron_mass_mₑ": 0.75, "electron_masses_by_direction_mₑ": {"at 7° from the normal to the ab plane": 0.48, "along b": 0.76, "at 7° from a": 1.8}, "electron_density_of_states_mass_mₑ": 0.91, "effective_density_of_conduction_states_at_300_K_per_cm3": 2.2e+19, "distance_to_the_next_conduction_band_of_its_spin_eV": 0.02, "hole_mass_mₑ": 22, "hole_masses_by_direction_mₑ": {"along c": 14, "along b": 20, "normal to the bc plane": "over 50"}, "hole_density_of_states_mass_mₑ": 16, "effective_density_of_valence_states_at_300_K_per_cm3": 1.6e+21, "distance_to_the_next_valence_band_of_its_spin_eV": 0.0}, "structure": {"cell": {"a": 21.878, "b": 4.105, "c": 4.099, "beta": 96.13}, "sites": [["Tl", "2a", 0, 0, 0], ["Tl", "4c", 0.1896, 0.0066, 0.1465], ["Co", "4c", 0.0948, 0.5044, 0.5543], ["F", "2b", 0, 0.5071, 0.5], ["F", "4c", 0.095, 0.5036, 0.0523], ["F", "4c", 0.0956, 0.0037, 0.5499], ["F", "4c", 0.187, 0.4978, 0.581]], "relaxed_in": "r²SCAN+U+rVV10 (U = 2.3 eV on Co)", "starting_structure": "a calculated one from the Alexandria database"}, "ground_state": {"method": "r²SCAN+U+rVV10", "program": "dft", "energy_above_hull_meV_per_atom": 1, "magnetic_order": "antiferromagnetic"}, "notes_on_the_results": {"notes": ["Holes: 14.4 mₑ along c, 19.8 along b and 74 normal to the bc plane, with a harmonic mean of 22.5. Their density-of-states mass, with all bands and valleys, is 15.7 mₑ. At the edge's own wavevector, the next band of its spin lies 0.03 eV lower. Among the states within 0.1 eV of the edge, that vertical distance falls to zero.", "The magnetic cell is twice as large as the crystal's primitive cell. That folds the bands, so the next band can be the same one, brought from another wavevector.", "The remaining notes are on the crystal's structure and ground state.", "The crystal's relaxation began in space group Cmmm with 12 atoms in the primitive cell, and didn't keep that symmetry."], "on_the_method": {"known_error": "We have no test on magnets or on bands as narrow as its holes', whose masses depend strongly on the functional and the U, and whose real carriers often hop as small polarons."}}, "run_times": {"this_property": ["r²SCAN+U+rVV10 single point with band energies, 5 runs (24 atoms, 120 k-points, spin-polarised): from 1.7 min (bands at 74 k-points) to 4.3 min (bands at 320 k-points) on 16 vCPUs, summing to 16 min.", "BoltzTraP2, band interpolation and Boltzmann transport (24 atoms, 22 bands, 592 irreducible k-points): 8 s on 4 vCPUs (AMD EPYC).", "Together these used 4.4 vCPU-hours."]}}